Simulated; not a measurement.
{"formula": "WSe2", "space_group": "P6_3mc", "property": "shifts of the vibrations at Γ with pressure", "method": {"name": "harmonic modes at Γ, from force constants by displacements in r²SCAN+rVV10, in cells with 2% less and more volume, with the shape and atoms relaxed", "program": "The DFT code, with our own scripts for the modes and their slopes", "known_error": "In our tests on 14 insulators without moments, half of 62 measured slopes, all under 10 cm⁻¹ per GPa, were met within 0.4, and nine in ten within 1.1."}, "notes": ["A Grüneisen parameter is −d ln ν/d ln V, and a slope is that times the frequency over the bulk modulus, both at zero pressure and 0 K.", "Under 50 cm⁻¹ neither a Grüneisen parameter nor a slope counts as a value, since a small error in the forces can change them much.", "In our tests, two codes' Grüneisen parameters differed by up to 0.15 for lines above 170 cm⁻¹, and mostly by up to 0.4 for those from 90 to 150, and none under 90 was compared. For a line near 90 cm⁻¹ that pressure softens fast, they were −5.9 and −4.4.", "Polar modes are taken at their transverse frequencies.", "The values leave out spin–orbit coupling.", "The remaining notes are on the crystal's structure and ground state.", "The gap in r²SCAN+rVV10 is typically 20 to 30% too narrow, by our tests."], "caution": "Some of these results are doubtful; see the notes after them.", "structure": {"cell": {"a": 3.303, "c": 26.5}, "sites": [["W", "2b", "1/3", "2/3", 0], ["W", "2b", "1/3", "2/3", 0.2517], ["Se", "2a", 0, 0, 0.0628], ["Se", "2a", 0, 0, 0.4372], ["Se", "2b", "1/3", "2/3", 0.6889], ["Se", "2b", "1/3", "2/3", 0.8145]], "relaxed_in": "r²SCAN+rVV10", "starting_structure": "a calculated one from the Open Quantum Materials Database"}, "values": {"highest_mode_slope_cm-1_per_GPa": 2.5, "highest_mode_gruneisen_parameter": 0.28, "least_gruneisen_parameter_of_modes_from_50_cm-1": 0.15, "modes": [{"frequency_cm-1": 10, "symmetry": "E2", "allowed_in": "Raman", "gruneisen_parameter": null, "slope_cm-1_per_GPa": null, "kinetic_energy_and_motion": "W 54%, Se 46%"}, {"frequency_cm-1": 14, "symmetry": "E2", "allowed_in": "Raman", "gruneisen_parameter": null, "slope_cm-1_per_GPa": null, "kinetic_energy_and_motion": "W 54%, Se 46%"}, {"frequency_cm-1": 18, "symmetry": "E1", "allowed_in": "Raman and infrared", "gruneisen_parameter": null, "slope_cm-1_per_GPa": null, "kinetic_energy_and_motion": "W 54%, Se 46%"}, {"frequency_cm-1": 23, "symmetry": "B1", "allowed_in": "neither Raman nor infrared", "gruneisen_parameter": null, "slope_cm-1_per_GPa": null, "kinetic_energy_and_motion": "W 54%, Se 46%"}, {"frequency_cm-1": 25, "symmetry": "B1", "allowed_in": "neither Raman nor infrared", "gruneisen_parameter": null, "slope_cm-1_per_GPa": null, "kinetic_energy_and_motion": "W 54%, Se 46%"}, {"frequency_cm-1": 34, "symmetry": "A1", "allowed_in": "Raman and infrared", "gruneisen_parameter": null, "slope_cm-1_per_GPa": null, "kinetic_energy_and_motion": "W 55%, Se 45%"}, {"frequency_cm-1": 174, "symmetry": "E1", "allowed_in": "Raman and infrared", "gruneisen_parameter": 0.18, "slope_cm-1_per_GPa": 0.9, "kinetic_energy_and_motion": "Se 100%"}, {"frequency_cm-1": 175, "symmetry": "E2", "allowed_in": "Raman", "gruneisen_parameter": 0.22, "slope_cm-1_per_GPa": 1.1, "kinetic_energy_and_motion": "Se 100%"}, {"frequency_cm-1": 175, "symmetry": "E2", "allowed_in": "Raman", "gruneisen_parameter": 0.26, "slope_cm-1_per_GPa": 1.3, "kinetic_energy_and_motion": "Se 100%"}, {"frequency_cm-1": 176, "symmetry": "E1", "allowed_in": "Raman and infrared", "gruneisen_parameter": 0.3, "slope_cm-1_per_GPa": 1.5, "kinetic_energy_and_motion": "Se 100%"}, {"frequency_cm-1": 248, "symmetry": "E1", "allowed_in": "Raman and infrared", "gruneisen_parameter": 0.19, "slope_cm-1_per_GPa": 1.3, "kinetic_energy_and_motion": "Se 54%, W 46%; stretches W–Se"}, {"frequency_cm-1": 248, "symmetry": "E2", "allowed_in": "Raman", "gruneisen_parameter": 0.2, "slope_cm-1_per_GPa": 1.4, "kinetic_energy_and_motion": "Se 54%, W 46%; stretches W–Se"}, {"frequency_cm-1": 248, "symmetry": "E2", "allowed_in": "Raman", "gruneisen_parameter": 0.2, "slope_cm-1_per_GPa": 1.4, "kinetic_energy_and_motion": "Se 54%, W 46%; stretches W–Se"}, {"frequency_cm-1": 248, "symmetry": "E1", "allowed_in": "Raman and infrared", "gruneisen_parameter": 0.22, "slope_cm-1_per_GPa": 1.5, "kinetic_energy_and_motion": "Se 54%, W 46%; stretches W–Se"}, {"frequency_cm-1": 251, "symmetry": "A1", "allowed_in": "Raman and infrared", "gruneisen_parameter": 0.15, "slope_cm-1_per_GPa": 1.1, "kinetic_energy_and_motion": "Se 100%; stretches W–Se"}, {"frequency_cm-1": 253, "symmetry": "B1", "allowed_in": "neither Raman nor infrared", "gruneisen_parameter": 0.27, "slope_cm-1_per_GPa": 1.9, "kinetic_energy_and_motion": "Se 100%; stretches W–Se"}, {"frequency_cm-1": 253, "symmetry": "B1", "allowed_in": "neither Raman nor infrared", "gruneisen_parameter": 0.29, "slope_cm-1_per_GPa": 2.0, "kinetic_energy_and_motion": "Se 100%; stretches W–Se"}, {"frequency_cm-1": 255, "symmetry": "A1", "allowed_in": "Raman and infrared", "gruneisen_parameter": 0.41, "slope_cm-1_per_GPa": 2.9, "kinetic_energy_and_motion": "Se 100%; stretches W–Se"}, {"frequency_cm-1": 308, "symmetry": "A1", "allowed_in": "Raman and infrared", "gruneisen_parameter": 0.17, "slope_cm-1_per_GPa": 1.5, "kinetic_energy_and_motion": "Se 54%, W 46%; stretches W–Se"}, {"frequency_cm-1": 310, "symmetry": "B1", "allowed_in": "neither Raman nor infrared", "gruneisen_parameter": 0.22, "slope_cm-1_per_GPa": 1.9, "kinetic_energy_and_motion": "Se 54%, W 46%; stretches W–Se"}, {"frequency_cm-1": 310, "symmetry": "B1", "allowed_in": "neither Raman nor infrared", "gruneisen_parameter": 0.25, "slope_cm-1_per_GPa": 2.1, "kinetic_energy_and_motion": "Se 54%, W 46%; stretches W–Se"}, {"frequency_cm-1": 311, "symmetry": "A1", "allowed_in": "Raman and infrared", "gruneisen_parameter": 0.28, "slope_cm-1_per_GPa": 2.5, "kinetic_energy_and_motion": "Se 55%, W 45%; stretches W–Se"}], "bulk_modulus_GPa": 35, "percent_change_of_axes_for_1_percent_of_volume": {"a": 0.1, "c": 0.8}}, "measured": ["Measured on WSe2 (P63/mmc): bulk modulus 72 GPa."], "ground_state": {"method": "r²SCAN+rVV10", "program": "dft", "energy_above_hull_meV_per_atom": 5, "magnetic_order": "none"}, "notes_on_the_results": {"notes": ["The lowest frequency is too near zero to tell whether the crystal would distort, since for such a vibration a real one under 20 cm⁻¹ can't be told from an imaginary one.", "In its harmonic spectrum, by frozen waves, a mode at Γ or on the zone's boundary is too soft, beside the calculation's noise, to be sure of its frequency or that it's real.", "The remaining notes are on the crystal's structure and ground state.", "The crystal lies 5 meV per atom above another structure of this formula, a measured one (COD 9012193) in space group P6_3/mmc."]}, "run_times": {"this_property": ["r²SCAN+rVV10 relaxation in a fixed cell, 5 runs (12 atoms, 242 k-points): from 19 s (2 steps) to 32 s (3 steps) on 16 vCPUs (AMD EPYC), summing to 2.0 min.", "r²SCAN+rVV10 finite-difference Γ-point phonons with their ground state, 3 runs (12 atoms, 64 k-points): 54 to 72 s each on 16 vCPUs (Intel Xeon), summing to 3.1 min.", "Together these used 83 vCPU-minutes."]}}